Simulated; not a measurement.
{"formula": "C16H12FeN6S4", "space_group": "P2_1/c", "property": "phonon spectrum", "method": {"name": "harmonic phonons by finite displacements in r²SCAN+rVV10", "program": "The DFT code for the forces and phonopy 4.13 for the interpolation, with our own scripts for the force constants and sums", "known_error": "In our tests on crystals that r²SCAN makes magnetic metals, the highest optical frequency at Γ, without any longitudinal shift, was typically 4% from the measured one and at worst 19% (12 crystals), but it gave a stable ferromagnet (hcp Co) a large imaginary mode in two programs."}, "notes": ["The force constants are from frozen waves at 8 distinct wavevectors, on a superlattice that is at least 11 Å across. The softest waves were calculated again with more k-points.", "The electrons are smeared by 0.15 eV, which weakens any anomaly that comes from the Fermi surface.", "The sums over the modes are given whether or not the crystal survives to each temperature, and leave out anharmonicity, thermal expansion, the electrons' part and the spins' part.", "The k-points can move a metal's low modes far: in our tests a denser mesh raised one by half in one metal, and made a large imaginary one real in another.", "An instability that the Fermi surface causes between the calculated wavevectors could be missed, as could a weak one to a uniform strain.", "The Debye temperature is that of a Debye spectrum with the same mean frequency, and can lie far from the usual one, which rests on the sound waves.", "A negative frequency is an imaginary one.", "Wavevectors q are in the reciprocal axes of the conventional cell.", "The remaining notes are on the crystal's structure and ground state.", "Without a U, r²SCAN+rVV10 can turn an insulating salt or complex with moments into a metal.", "r²SCAN+rVV10 can give a metal moments that are too large, or that the real one lacks, and can choose the wrong order."], "caution": "Some of these results are doubtful; see the notes after them.", "structure": {"cell": {"a": 5.685, "b": 11.317, "c": 14.687, "beta": 94.76}, "sites": [["Fe", "2a", 0, 0, 0], ["C", "4e", 0.0476, 0.0221, 0.5404], ["C", "4e", 0.0761, 0.6605, 0.6807], ["C", "4e", 0.2571, 0.5219, 0.0909], ["C", "4e", 0.3274, 0.0293, 0.6762], ["C", "4e", 0.396, 0.6153, 0.061], ["C", "4e", 0.41, 0.153, 0.3852], ["C", "4e", 0.4776, 0.6227, 0.4451], ["C", "4e", 0.4795, 0.0127, 0.2719], ["N", "4e", 0.0285, 0.5942, 0.6201], ["N", "4e", 0.2883, 0.5897, 0.4588], ["N", "4e", 0.3516, 0.1015, 0.3037], ["H", "4e", 0.0369, 0.5955, 0.9276], ["H", "4e", 0.2094, 0.1342, 0.2639], ["H", "4e", 0.2271, 0.1018, 0.7015], ["H", "4e", 0.354, 0.6593, -0.0037], ["H", "4e", 0.2965, 0.2237, 0.405], ["H", "4e", 0.421, 0.5204, 0.7049], ["S", "4e", 0.1429, 0.7485, 0.766], ["S", "4e", 0.2599, 0.1689, 0.0752]], "relaxed_in": "r²SCAN+rVV10", "starting_structure": "a measured one from the Crystallography Open Database"}, "values": {"has_imaginary_modes": null, "highest_frequency_cm-1": 3294, "optical_frequencies_at_gamma_cm-1": [31, 40, 44, 44, 45, 50, 53, 57, 61, 61, 63, 63, 68, 70, 71, 85, 87, 94, 97, 99, 104, 108, 109, 109, 111, 112, 114, 115, 121, 125, 126, 127, 133, 139, 139, 146, 148, 148, 149, 151, 154, 158, 158, 159, 162, 169, 169, 172, 174, 180, 185, 188, 189, 212, 214, 221, 222, 223, 223, 228, 235, 256, 256, 261, 265, 270, 272, 276, 277, 300, 300, 413, 413, 416, 416, 462, 465, 465, 465, 468, 472, 474, 477, 477, 478, 479, 482, 483, 484, 485, 486, 493, 494, 496, 497, 532, 532, 545, 547, 651, 651, 657, 657, 659, 659, 712, 712, 734, 736, 772, 776, 785, 788, 819, 819, 820, 820, 846, 846, 846, 848, 854, 855, 856, 857, 859, 859, 866, 867, 890, 895, 896, 896, 913, 916, 982, 982, 992, 992, 992, 993, 998, 1000, 1003, 1004, 1016, 1018, 1020, 1020, 1069, 1070, 1070, 1070, 1114, 1114, 1118, 1119, 1204, 1211, 1212, 1213, 1232, 1233, 1264, 1264, 1271, 1272, 1272, 1274, 1320, 1321, 1323, 1323, 1350, 1353, 1378, 1378, 1412, 1413, 1414, 1414, 1506, 1506, 1511, 1520, 1524, 1524, 1532, 1532, 1585, 1604, 1608, 1609, 1612, 1613, 1656, 1660, 1664, 1667, 2101, 2103, 2104, 2106, 2124, 2124, 2125, 2125, 3130, 3130, 3142, 3142, 3192, 3192, 3192, 3192, 3193, 3193, 3193, 3193, 3202, 3202, 3202, 3202, 3232, 3232, 3232, 3233, 3287, 3290, 3291, 3293], "frequencies_at_zone_boundary_cm-1": {"q = (0, 0, 1/2)": [23, 23, 29, 29, 35, 35, 44, 44, 50, 50, 55, 55, 58, 58, 69, 69, 76, 76, 83, 83, 95, 95, 104, 104, 106, 106, 109, 109, 113, 113, 121, 121, 127, 127, 133, 133, 138, 138, 138, 138, 149, 149, 155, 155, 156, 156, 161, 161, 169, 169, 174, 174, 184, 184, 189, 189, 213, 213, 222, 222, 223, 223, 231, 231, 256, 256, 266, 266, 269, 269, 274, 274, 300, 300, 413, 413, 416, 416, 463, 463, 465, 465, 469, 469, 476, 476, 478, 478, 481, 481, 484, 484, 485, 485, 493, 493, 497, 497, 532, 532, 546, 546, 651, 651, 657, 657, 659, 659, 712, 712, 735, 735, 774, 774, 786, 786, 819, 819, 820, 820, 846, 846, 847, 847, 855, 855, 856, 856, 859, 859, 867, 867, 892, 892, 896, 896, 915, 915, 982, 982, 992, 992, 992, 992, 999, 999, 1004, 1004, 1017, 1017, 1020, 1020, 1069, 1069, 1070, 1070, 1114, 1114, 1119, 1119, 1208, 1208, 1212, 1212, 1233, 1233, 1264, 1264, 1272, 1272, 1273, 1273, 1321, 1321, 1323, 1323, 1352, 1352, 1378, 1378, 1412, 1412, 1414, 1414, 1506, 1506, 1516, 1516, 1524, 1524, 1532, 1532, 1595, 1595, 1608, 1608, 1611, 1611, 1658, 1658, 1665, 1665, 2102, 2102, 2105, 2105, 2124, 2124, 2125, 2125, 3130, 3130, 3142, 3142, 3192, 3192, 3192, 3192, 3193, 3193, 3194, 3194, 3202, 3202, 3202, 3202, 3232, 3232, 3233, 3233, 3289, 3289, 3292, 3292], "q = (0, 1/2, 0)": [23, 23, 32, 32, 36, 36, 42, 42, 47, 47, 55, 55, 60, 60, 68, 68, 77, 77, 83, 83, 92, 92, 102, 102, 107, 107, 109, 109, 115, 115, 120, 120, 125, 125, 134, 134, 138, 138, 145, 145, 149, 149, 151, 151, 158, 158, 162, 162, 169, 169, 173, 173, 183, 183, 188, 188, 214, 214, 220, 220, 224, 224, 231, 231, 256, 256, 266, 266, 271, 271, 272, 272, 300, 300, 413, 413, 416, 416, 464, 464, 465, 465, 469, 469, 475, 475, 479, 479, 480, 480, 484, 484, 485, 485, 493, 493, 496, 496, 532, 532, 546, 546, 651, 651, 657, 657, 659, 659, 712, 712, 735, 735, 774, 774, 786, 786, 819, 819, 820, 820, 846, 846, 848, 848, 854, 854, 857, 857, 859, 859, 867, 867, 893, 893, 896, 896, 914, 914, 982, 982, 992, 992, 992, 992, 999, 999, 1004, 1004, 1017, 1017, 1020, 1020, 1070, 1070, 1070, 1070, 1114, 1114, 1119, 1119, 1208, 1208, 1212, 1212, 1233, 1233, 1264, 1264, 1272, 1272, 1273, 1273, 1321, 1321, 1323, 1323, 1352, 1352, 1378, 1378, 1413, 1413, 1414, 1414, 1506, 1506, 1516, 1516, 1524, 1524, 1532, 1532, 1594, 1594, 1608, 1608, 1612, 1612, 1658, 1658, 1665, 1665, 2102, 2102, 2105, 2105, 2124, 2124, 2125, 2125, 3130, 3130, 3142, 3142, 3192, 3192, 3192, 3192, 3193, 3193, 3193, 3193, 3202, 3202, 3202, 3202, 3232, 3232, 3233, 3233, 3288, 3288, 3292, 3292], "q = (1/2, 0, 0)": [24, 36, 42, 42, 46, 52, 52, 57, 57, 61, 62, 64, 66, 67, 79, 81, 83, 87, 89, 91, 92, 92, 99, 99, 102, 106, 107, 109, 109, 112, 114, 115, 117, 122, 126, 131, 133, 137, 138, 141, 142, 145, 149, 149, 159, 160, 169, 174, 176, 176, 185, 186, 187, 187, 188, 190, 204, 206, 221, 223, 229, 230, 238, 239, 256, 256, 260, 261, 268, 270, 272, 273, 299, 300, 412, 413, 414, 414, 452, 452, 462, 464, 471, 472, 475, 475, 476, 477, 480, 481, 484, 484, 486, 488, 494, 495, 496, 496, 531, 534, 546, 547, 651, 651, 657, 657, 659, 660, 712, 712, 735, 736, 772, 779, 787, 791, 810, 810, 816, 817, 845, 846, 846, 847, 855, 855, 857, 857, 859, 861, 867, 868, 888, 894, 896, 896, 910, 913, 983, 983, 991, 991, 991, 991, 999, 1000, 1004, 1005, 1011, 1013, 1020, 1021, 1069, 1070, 1070, 1071, 1114, 1115, 1118, 1118, 1191, 1192, 1210, 1212, 1231, 1232, 1263, 1265, 1271, 1271, 1273, 1275, 1320, 1320, 1321, 1321, 1343, 1343, 1378, 1379, 1412, 1412, 1415, 1416, 1496, 1498, 1508, 1508, 1524, 1525, 1532, 1532, 1573, 1574, 1608, 1609, 1609, 1611, 1656, 1660, 1667, 1667, 2093, 2097, 2099, 2102, 2124, 2128, 2128, 2128, 3130, 3130, 3142, 3142, 3192, 3192, 3192, 3192, 3193, 3193, 3193, 3193, 3202, 3202, 3202, 3202, 3232, 3232, 3232, 3232, 3288, 3289, 3293, 3294], "q = (0, 1/2, 1/2)": [26, 26, 29, 29, 38, 38, 42, 42, 52, 52, 53, 53, 64, 64, 65, 65, 72, 72, 84, 84, 90, 90, 103, 103, 108, 108, 111, 111, 114, 114, 122, 122, 124, 124, 133, 133, 138, 138, 140, 140, 149, 149, 155, 155, 159, 159, 159, 159, 168, 168, 174, 174, 183, 183, 188, 188, 214, 214, 220, 220, 224, 224, 232, 232, 256, 256, 263, 263, 272, 272, 273, 273, 300, 300, 413, 413, 416, 416, 463, 463, 466, 466, 468, 468, 475, 475, 479, 479, 480, 480, 484, 484, 485, 485, 493, 493, 497, 497, 532, 532, 546, 546, 651, 651, 657, 657, 659, 659, 712, 712, 735, 735, 774, 774, 786, 786, 819, 819, 819, 819, 846, 846, 848, 848, 855, 855, 856, 856, 859, 859, 867, 867, 893, 893, 896, 896, 915, 915, 982, 982, 992, 992, 992, 992, 999, 999, 1004, 1004, 1017, 1017, 1020, 1020, 1070, 1070, 1070, 1070, 1114, 1114, 1119, 1119, 1208, 1208, 1211, 1211, 1233, 1233, 1264, 1264, 1272, 1272, 1273, 1273, 1321, 1321, 1323, 1323, 1352, 1352, 1378, 1378, 1413, 1413, 1414, 1414, 1506, 1506, 1516, 1516, 1524, 1524, 1532, 1532, 1594, 1594, 1609, 1609, 1611, 1611, 1658, 1658, 1665, 1665, 2103, 2103, 2104, 2104, 2124, 2124, 2125, 2125, 3130, 3130, 3142, 3142, 3192, 3192, 3192, 3192, 3193, 3193, 3193, 3193, 3202, 3202, 3202, 3202, 3232, 3232, 3232, 3232, 3288, 3288, 3292, 3292], "q = (1/2, 0, 1/2)": [33, 33, 44, 44, 49, 49, 54, 54, 57, 57, 65, 65, 72, 72, 75, 75, 80, 80, 88, 88, 94, 94, 99, 99, 104, 104, 109, 109, 110, 110, 116, 116, 120, 120, 128, 128, 135, 135, 136, 136, 144, 144, 149, 149, 159, 159, 172, 172, 178, 178, 185, 185, 187, 187, 189, 189, 204, 204, 222, 222, 229, 229, 239, 239, 256, 256, 260, 260, 269, 269, 272, 272, 299, 299, 412, 412, 415, 415, 452, 452, 463, 463, 472, 472, 474, 474, 478, 478, 481, 481, 484, 484, 486, 486, 494, 494, 497, 497, 532, 532, 546, 546, 651, 651, 657, 657, 660, 660, 712, 712, 735, 735, 776, 776, 789, 789, 810, 810, 816, 816, 845, 845, 847, 847, 856, 856, 857, 857, 859, 859, 868, 868, 891, 891, 896, 896, 912, 912, 983, 983, 991, 991, 991, 991, 999, 999, 1004, 1004, 1012, 1012, 1021, 1021, 1070, 1070, 1070, 1070, 1114, 1114, 1118, 1118, 1192, 1192, 1211, 1211, 1232, 1232, 1264, 1264, 1271, 1271, 1274, 1274, 1320, 1320, 1321, 1321, 1343, 1343, 1379, 1379, 1412, 1412, 1415, 1415, 1497, 1497, 1508, 1508, 1525, 1525, 1532, 1532, 1573, 1573, 1608, 1608, 1610, 1610, 1658, 1658, 1667, 1667, 2095, 2095, 2101, 2101, 2126, 2126, 2128, 2128, 3130, 3130, 3142, 3142, 3192, 3192, 3192, 3192, 3193, 3193, 3193, 3193, 3202, 3202, 3202, 3202, 3233, 3233, 3233, 3233, 3288, 3288, 3294, 3294], "q = (1/2, 1/2, 0)": [35, 35, 43, 43, 48, 48, 56, 56, 61, 61, 64, 64, 70, 70, 76, 76, 85, 85, 86, 86, 88, 88, 95, 95, 99, 99, 109, 109, 117, 117, 118, 118, 123, 123, 130, 130, 132, 132, 137, 137, 145, 145, 148, 148, 159, 159, 172, 172, 176, 176, 185, 185, 187, 187, 189, 189, 204, 204, 221, 221, 229, 229, 239, 239, 256, 256, 261, 261, 269, 269, 272, 272, 300, 300, 413, 413, 414, 414, 452, 452, 463, 463, 471, 471, 474, 474, 479, 479, 479, 479, 484, 484, 487, 487, 495, 495, 496, 496, 532, 532, 546, 546, 651, 651, 657, 657, 660, 660, 712, 712, 735, 735, 776, 776, 789, 789, 810, 810, 816, 816, 846, 846, 847, 847, 856, 856, 857, 857, 860, 860, 868, 868, 891, 891, 896, 896, 912, 912, 983, 983, 991, 991, 991, 991, 999, 999, 1004, 1004, 1012, 1012, 1021, 1021, 1070, 1070, 1070, 1070, 1114, 1114, 1118, 1118, 1192, 1192, 1211, 1211, 1232, 1232, 1264, 1264, 1272, 1272, 1274, 1274, 1320, 1320, 1321, 1321, 1343, 1343, 1379, 1379, 1412, 1412, 1415, 1415, 1497, 1497, 1508, 1508, 1525, 1525, 1532, 1532, 1573, 1573, 1609, 1609, 1610, 1610, 1658, 1658, 1667, 1667, 2095, 2095, 2101, 2101, 2126, 2126, 2129, 2129, 3130, 3130, 3142, 3142, 3192, 3192, 3192, 3192, 3193, 3193, 3194, 3194, 3202, 3202, 3202, 3202, 3232, 3232, 3233, 3233, 3288, 3288, 3294, 3294], "q = (1/2, 1/2, 1/2)": [41, 41, 42, 42, 52, 52, 55, 55, 58, 58, 64, 64, 65, 65, 80, 80, 81, 81, 87, 87, 91, 91, 92, 92, 106, 106, 111, 111, 111, 111, 118, 118, 122, 122, 130, 130, 130, 130, 137, 137, 143, 143, 149, 149, 160, 160, 172, 172, 178, 178, 185, 185, 187, 187, 189, 189, 205, 205, 221, 221, 230, 230, 238, 238, 256, 256, 261, 261, 270, 270, 272, 272, 300, 300, 412, 412, 415, 415, 452, 452, 463, 463, 472, 472, 474, 474, 479, 479, 480, 480, 484, 484, 486, 486, 494, 494, 497, 497, 532, 532, 546, 546, 651, 651, 657, 657, 660, 660, 712, 712, 735, 735, 776, 776, 788, 788, 810, 810, 816, 816, 845, 845, 847, 847, 856, 856, 856, 856, 860, 860, 868, 868, 891, 891, 896, 896, 911, 911, 983, 983, 991, 991, 991, 991, 999, 999, 1004, 1004, 1012, 1012, 1021, 1021, 1070, 1070, 1070, 1070, 1114, 1114, 1118, 1118, 1192, 1192, 1211, 1211, 1232, 1232, 1264, 1264, 1272, 1272, 1273, 1273, 1320, 1320, 1321, 1321, 1344, 1344, 1379, 1379, 1412, 1412, 1415, 1415, 1497, 1497, 1508, 1508, 1525, 1525, 1532, 1532, 1573, 1573, 1609, 1609, 1610, 1610, 1658, 1658, 1667, 1667, 2095, 2095, 2101, 2101, 2126, 2126, 2128, 2128, 3130, 3130, 3142, 3142, 3192, 3192, 3192, 3192, 3193, 3193, 3193, 3193, 3202, 3202, 3202, 3202, 3233, 3233, 3233, 3233, 3288, 3288, 3294, 3294]}, "dispersion_cm-1": {"(ζ, 0, 0)": {"ζ = 0": [0, 0, 0, 31, 40, 44, 44, 45, 50, 53, 57, 61, 61, 63, 63, 68, 70, "…", 3233, 3287, 3290, 3291, 3293], "ζ = 1/4*": [-27, 17, 31, 33, 41, 42, 49, 51, 54, 56, 58, 62, 63, 65, 73, "…", 3233, 3287, 3289, 3293, 3294], "ζ = 1/2": [24, 36, 42, 42, 46, 52, 52, 57, 57, 61, 62, 64, 66, 67, 79, "…", 3233, 3233, 3233, 3288, 3289, 3293, 3294]}, "(0, ζ, 0)": {"ζ = 0": [0, 0, 0, 31, 40, 44, 44, 45, 50, 53, 57, 61, 61, 63, 63, 68, 70, "…", 3233, 3287, 3290, 3291, 3293], "ζ = 1/4*": [15, 18, 22, 28, 36, 39, 45, 45, 50, 51, 58, 58, 59, 62, 65, 66, "…", 3233, 3287, 3289, 3292, 3293], "ζ = 1/2": [23, 23, 33, 33, 36, 36, 42, 42, 47, 47, 55, 55, 60, 60, 68, 68, 77, 77, 83, 83, 92, 92, 102, 102, 107, 107, 109, 109, 115, 115, "…", 3202, 3202, 3233, 3233, 3233, 3233, 3288, 3288, 3292, 3292]}, "(0, 0, ζ)": {"ζ = 0": [0, 0, 0, 31, 40, 44, 44, 45, 50, 53, 57, 61, 61, 63, 63, 68, 70, "…", 3233, 3287, 3290, 3291, 3293], "ζ = 1/4*": [13, 13, 19, 33, 36, 40, 46, 46, 49, 49, 56, 58, 60, 62, 68, "…", 3233, 3287, 3289, 3291, 3292], "ζ = 1/2": [23, 23, 29, 29, 35, 35, 44, 44, 50, 50, 55, 55, 58, 58, 69, 69, 76, 76, 83, 83, 95, 95, 104, 104, 106, 106, 109, 109, 113, 113, "…", 3202, 3202, 3232, 3232, 3233, 3233, 3289, 3289, 3292, 3292]}}, "density_of_states": {"bin_width_cm-1": 200, "percent_of_modes": [24, 8, 12, 6, 13, 6, 8, 6, 3, 0, 3, 0, 0, 0, 0, 5, 5]}, "mean_frequency_cm-1": 980, "mean_frequency_by_element_cm-1": {"Fe": 173, "C": 825, "N": 627, "H": 1678, "S": 233}, "debye_temperature_of_the_mean_frequency_K": 1880, "widest_gap_cm-1": 1001, "branch_groups": [{"branches": 56, "range_cm-1": [0, 191], "kinetic_energy_percent": {"C": 33, "S": 32, "N": 24}}, {"branches": 8, "range_cm-1": [204, 239], "kinetic_energy_percent": {"N": 45, "C": 32, "S": 17}}, {"branches": 8, "range_cm-1": [255, 277], "kinetic_energy_percent": {"C": 34, "Fe": 27, "H": 13, "S": 13, "N": 12}}, {"branches": 2, "range_cm-1": [291, 300], "kinetic_energy_percent": {"C": 75, "H": 13, "N": 11}}, {"branches": 4, "range_cm-1": [412, 416], "kinetic_energy_percent": {"C": 71, "H": 27}}, {"branches": 20, "range_cm-1": [452, 498], "kinetic_energy_percent": {"C": 72, "N": 19}}, {"branches": 2, "range_cm-1": [531, 534], "kinetic_energy_percent": {"C": 61, "H": 23, "N": 16}}, {"branches": 2, "range_cm-1": [544, 548], "kinetic_energy_percent": {"C": 68, "N": 25}}, {"branches": 6, "range_cm-1": [650, 660], "kinetic_energy_percent": {"C": 83}}, {"branches": 2, "range_cm-1": [712, 712], "kinetic_energy_percent": {"C": 63, "H": 19, "N": 17}}, {"branches": 2, "range_cm-1": [734, 736], "kinetic_energy_percent": {"C": 60, "H": 28, "N": 12}}, {"branches": 4, "range_cm-1": [772, 791], "kinetic_energy_percent": {"H": 80, "C": 17}}, {"branches": 4, "range_cm-1": [810, 820], "kinetic_energy_percent": {"N": 39, "S": 38, "C": 22}}, {"branches": 12, "range_cm-1": [844, 868], "kinetic_energy_percent": {"H": 40, "C": 32, "N": 15, "S": 12}}, {"branches": 4, "range_cm-1": [888, 897], "kinetic_energy_percent": {"C": 51, "H": 45}}, {"branches": 2, "range_cm-1": [910, 916], "kinetic_energy_percent": {"H": 50, "C": 48}}, {"branches": 2, "range_cm-1": [982, 983], "kinetic_energy_percent": {"H": 86, "C": 13}}, {"branches": 12, "range_cm-1": [991, 1021], "kinetic_energy_percent": {"H": 55, "C": 32, "N": 12}}, {"branches": 4, "range_cm-1": [1068, 1072], "kinetic_energy_percent": {"C": 57, "H": 40}}, {"branches": 4, "range_cm-1": [1114, 1119], "kinetic_energy_percent": {"H": 60, "C": 32}}, {"branches": 4, "range_cm-1": [1191, 1213], "kinetic_energy_percent": {"H": 71, "C": 28}}, {"branches": 2, "range_cm-1": [1231, 1233], "kinetic_energy_percent": {"C": 53, "H": 47}}, {"branches": 6, "range_cm-1": [1263, 1275], "kinetic_energy_percent": {"H": 76, "C": 15}}, {"branches": 4, "range_cm-1": [1318, 1324], "kinetic_energy_percent": {"C": 54, "H": 46}}, {"branches": 2, "range_cm-1": [1343, 1353], "kinetic_energy_percent": {"H": 57, "C": 43}}, {"branches": 2, "range_cm-1": [1378, 1379], "kinetic_energy_percent": {"H": 62, "C": 37}}, {"branches": 4, "range_cm-1": [1411, 1416], "kinetic_energy_percent": {"C": 63, "H": 25, "N": 13}}, {"branches": 8, "range_cm-1": [1496, 1532], "kinetic_energy_percent": {"C": 64, "H": 34}}, {"branches": 6, "range_cm-1": [1573, 1613], "kinetic_energy_percent": {"C": 49, "H": 32, "N": 19}}, {"branches": 4, "range_cm-1": [1653, 1671], "kinetic_energy_percent": {"C": 84, "H": 13}}, {"branches": 4, "range_cm-1": [2093, 2106], "kinetic_energy_percent": {"C": 60, "N": 39}}, {"branches": 4, "range_cm-1": [2122, 2129], "kinetic_energy_percent": {"C": 60, "N": 40}}, {"branches": 2, "range_cm-1": [3130, 3130], "kinetic_energy_percent": {"H": 92}}, {"branches": 2, "range_cm-1": [3142, 3142], "kinetic_energy_percent": {"H": 92}}, {"branches": 8, "range_cm-1": [3192, 3194], "kinetic_energy_percent": {"H": 92}}, {"branches": 4, "range_cm-1": [3202, 3202], "kinetic_energy_percent": {"H": 91}}, {"branches": 4, "range_cm-1": [3232, 3233], "kinetic_energy_percent": {"H": 91}}, {"branches": 4, "range_cm-1": [3287, 3294], "kinetic_energy_percent": {"H": 92}}], "zero_point_energy_meV_per_atom": 182.2, "vibrational_free_energy_meV_per_atom": {"50 K": 182, "100 K": 180, "200 K": 172, "298 K": 160, "600 K": 100, "1000 K": -19}, "vibrational_entropy_J_per_K_mol_atoms": {"50 K": 2.0, "100 K": 5.0, "200 K": 9.9, "298 K": 14.0, "600 K": 23.8, "1000 K": 33.3}, "isochoric_heat_capacity_J_per_K_mol_atoms": {"50 K": 3.0, "100 K": 5.7, "200 K": 8.8, "298 K": 11.4, "600 K": 16.8, "1000 K": 20.3}, "isochoric_specific_heat_at_298_K_J_per_g_K": 0.94, "mean_on_site_force_constant_N_per_m": {"Fe": 134, "C": 788, "N": 689, "H": 234, "S": 222}, "rms_displacement_along_one_axis_at_298_K_Å": null, "rms_displacement_along_one_axis_at_0_K_Å": null, "rms_displacement_by_axis_at_298_K_Å": null}, "ground_state": {"method": "r²SCAN+rVV10", "program": "dft", "energy_above_hull_meV_per_atom": 243, "magnetic_order": "ferromagnetic", "kind_of_order_is_decided_in_this_method": false}, "notes_on_the_results": {"notes": ["No mode is imaginary at the wavevectors that were calculated. Between them the interpolation dips to 28i cm⁻¹ in a few modes, which is probably its own error. Calculated directly at q = (1/4, 0, 1/4), where it gave 27i, the lowest mode is 31 cm⁻¹. The interpolation dips at q = (1/5, 2/5, −1/5) too, where there is no direct result.", "The zone's boundary is listed only where a wave doubles the cell. The softest mode there has 38% of its kinetic energy on C, 28% on S, 19% on N and 13% on Fe. H moves furthest.", "The displacements are unsettled and may be far off, and the sums at 50 to 200 K are less sure than the rest, since they rest on the longest waves, which the interpolation makes too soft.", "A mode at Γ or on the zone's boundary is too soft, beside the calculation's noise, to be sure of its frequency or that it's real.", "The forces are those of its calculated ferromagnetic order at 0 K.", "The dispersion's lines are in the reciprocal axes of the conventional cell, and run from Γ up to the wave that doubles the primitive cell. A point with * is interpolated, which is least sure for the lowest branches, and can make a real mode imaginary. Here the interpolation may well make the lowest modes too soft. Only the lowest and the highest modes are listed, and … stands for the rest.", "The remaining notes are on the crystal's structure and ground state.", "The magnetic order is undecided, since the lowest states are too close to rank with confidence.", "The ground state's Fermi level lies about 0.4 eV above a gap of about 0.8 eV, with 2 electrons between them for every 78 atoms, and about 1.0 eV below a gap of about 0.6 eV, with 8 holes between them for every 78 atoms."]}, "run_times": {"this_property": ["r²SCAN+rVV10 single point, 541 runs (spin-polarised): from 44 s (78 atoms, 48 k-points) to 21 min (156 atoms, 24 k-points) on 16 vCPUs, summing to 78 h.", "r²SCAN+rVV10 single point, 237 runs (spin-polarised): from 5.6 min to 31 min (both of those: 156 atoms, 64 k-points) on 32 vCPUs, summing to 51 h.", "phonopy, phonon spectrum and thermal properties from given force constants (78 atoms): 10 s on 4 vCPUs (AMD EPYC).", "phonopy, phonon density of states from given force constants (78 atoms): 2 s on 4 vCPUs (AMD EPYC).", "phonopy, phonon dispersion from given force constants (78 atoms): 2 s on 4 vCPUs (AMD EPYC).", "Together these used 2885 vCPU-hours."]}}